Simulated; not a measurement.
{"formula": "Bi12SiO20", "space_group": "I23", "property": "relaxed structure and ground state", "method": {"name": "PBE0", "program": "dft", "in_general": "The crystal is relaxed with density functional theory in a plane-wave PAW code, using PBE0, a hybrid functional with a quarter of exact exchange, with spin. DFT starts from a learned potential's guess (PET-MAD or PET-OMat) where that lies near the starting structure, and from the starting structure too where the guess goes far. A few collinear magnetic orders are tried wherever a moment survives, and the relaxation keeps the starting symmetry unless such an order lowers it. All this is at 0 K, for perfectly ordered crystals, without zero-point energy, spin–orbit coupling, a Hubbard U or long-range dispersion forces. Here r²SCAN relaxes each crystal first and searches its magnetic orders. PBE0 then relaxes it again on a coarser k-mesh, and its energy is corrected to the usual mesh by the change that r²SCAN shows between the two. In HSE06, where we tested it, that leaves an error of about 2 meV per atom in an insulator, and up to 20 in a metal. Where both functionals give a crystal no moments and a gap of over 0.15 eV, and r²SCAN shows that the coarser mesh displaces its structure, that is corrected in the same way.", "caveats": ["Spin–orbit coupling, which is left out, may narrow this gap. In our tests on 266 insulators with bismuth, pooled over methods from PBE and r²SCAN to hybrids and G₀W₀, it took 0.45 eV off the gap in the median, and up to 1.7."]}, "structure": {"cell": {"a": 10.162}, "sites": [["Bi", "24f", 0.0174, 0.1762, 0.3174], ["Si", "2a", 0, 0, 0], ["O", "8c", 0.196, 0.196, 0.196], ["O", "8c", 0.4062, 0.4062, 0.4062], ["O", "24f", 0.0145, 0.3659, 0.7467]], "relaxed_in": "PBE0", "starting_structure": "a measured one from the Crystallography Open Database", "before_relaxation": {"space_group": "I23", "cell": {"a": 10.104}, "sites": [["Bi", "24f", 0.0159, 0.1757, 0.3173], ["Si", "2a", 0, 0, 0], ["O", "8c", 0.1965, 0.1965, 0.1965], ["O", "8c", 0.406, 0.406, 0.406], ["O", "24f", 0.0147, 0.3655, 0.7528]]}}, "values": {"volume_Å3_per_atom": 15.9, "density_g_per_cm3": 9.04, "formation_energy_eV_per_atom": -1.311, "band_gap_eV": 4.38, "least_direct_gap_eV": 4.68, "magnetic_order": "none"}, "measured": ["Measured at an unlisted temperature: a = 10.104 Å (Appl. Phys. A 74, S1016, 2002; COD 1533225). The relaxed volume is 1.7% larger. In the measured cell, the relaxed fractional coordinates put every atom within 0.07 Å of its measured place."], "notes_on_the_results": {"notes": ["Relaxed Bi₁₂SiO₂₀: space group I23, 33 atoms in the primitive cell, 15.90 Å³ per atom, 9.04 g/cm³", "Neighbours: Bi has 5 O (3 at 2.06 to 2.20 and 2 at 2.63 to 2.67 Å) [1 more O at 3.12 Å]. Si has 4 O at 1.65 Å [SiO₄ tetrahedron]. O1 has 3 Bi at 2.20 Å. O2 has 1 Si at 1.65 Å and 3 Bi at 2.67 Å. O3 has 3 Bi (1 at 2.06, 1 at 2.20 and 1 at 2.63 Å, the nearest two 122° apart). The shortest Bi–Bi distance is 3.60 Å and Bi–Si 3.69 Å.", "Formation energy: −1.311 eV per atom, from rhombohedral Bi (space group R-3m), Si (space group Fd-3m) and O₂ molecules.", "Magnetism: no moments.", "r²SCAN had relaxed the crystal to 15.83 Å³ per atom.", "Band gap (PBE0): 4.38 eV, indirect, from Γ to a point near k = (0.82, 0, 0). The least direct gap is 4.68 eV, at a point near k = (0.54, 0, 0). Spin–orbit coupling, which is left out, may narrow this gap. In our tests on 266 insulators with bismuth, pooled over methods from PBE and r²SCAN to hybrids and G₀W₀, it took 0.45 eV off the gap in the median, and up to 1.7. On this structure r²SCAN's gap is 2.98 eV, and its least direct gap is 3.27 eV. Here k is in the reciprocal axes of the conventional cell."]}, "run_times": {"this_calculation": ["The learned potential PET-MAD, first guess at the structure, which DFT may not use (33 atoms): 16 s on 4 vCPUs (AMD EPYC).", "r²SCAN single point, 2 runs (33 atoms, 3×3×3 k-mesh): 17 s and 86 s (spin-polarised) on 4 vCPUs.", "r²SCAN single point (33 atoms, 5×5×5 k-mesh): 9 s on 16 vCPUs (AMD EPYC).", "r²SCAN relaxation, 2 runs (33 atoms): 25 s (5×5×5 k-mesh, 2 steps) and 33 s (3×3×3 k-mesh, 8 steps) on 16 vCPUs (AMD EPYC).", "PBE0 relaxation (33 atoms, 3×3×3 k-mesh, 7 steps): 9.5 min on 16 vCPUs (AMD EPYC).", "r²SCAN single point with band energies, 3 runs (33 atoms, 3×3×3 k-mesh): from 18 s (bands at 19 k-points) to 41 s (bands at 33 k-points) on 16 vCPUs, summing to 98 s.", "PBE0 single point with band energies (33 atoms, 3×3×3 k-mesh, bands at 2 k-points): 5.2 min on 16 vCPUs (Intel Xeon).", "Together these used 4.8 vCPU-hours."]}}